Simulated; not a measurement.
{"formula": "RaCeCuS3", "space_group": "Cmcm", "property": "electric field gradients and quadrupole couplings", "method": {"name": "r²SCAN+rVV10", "program": "dft", "known_error": "In our tests on 74 crystals, none a known magnet or with a U, 83 quadrupole couplings lay typically 10% from the measured ones, but small ones can be far off, and in four salts with nearly degenerate d orbitals Fe's Mössbauer splittings were mostly 1.6 to 3 times too large."}, "notes": ["The gradients are for atoms at rest. Vzz is the tensor's principal value of largest size. A coupling is the size of eQVzz/h, for the isotope's tabulated quadrupole moment Q (Stone, IAEA, INDC(NDS)-0833, 2021). A site's number counts its element's sites in the structure's order.", "Spin–orbit coupling is left out, which can move the gradients at and beside Ce. In our tests it moved some heavy elements' by next to nothing, and Bi's in Bi₂Se₃ by over half.", "We haven't compared a gradient at Ra with measurement, so the known error doesn't cover it.", "The gradients are those of the magnetic state, whose order, uneven filling of the orbitals or slight distortion can give a site a gradient or an asymmetry that the structure's symmetry forbids. Where it makes a site's atoms differ, the largest is given. An NQR line leaves out the hyperfine field of that order, which would split it.", "The remaining notes are on the crystal's structure and ground state.", "Nearly all the compounds of Ra from which the hull is built are copies of like elements' compounds, so a missing competing phase is likelier than usual.", "r²SCAN leaves the 4f electron of trivalent Ce at the Fermi level, which can make an insulator a metal. A partly filled 4f shell has several states in r²SCAN, and a calculation can end in one that is up to 0.1 eV per atom above the lowest.", "Beside the open 4f shell of trivalent Ce, Eu or Yb, the gap in r²SCAN+rVV10 usually opens at the 4f levels, and was 4 to 8 times too narrow in our tests on five oxides.", "r²SCAN+rVV10 can choose the wrong magnetic order, or give one to a crystal that really has none."], "caution": "Some of these results are doubtful; see the notes after them.", "structure": {"cell": {"a": 4.143, "b": 13.718, "c": 10.631}, "sites": [["Ra", "4c", 0, 0.2581, 0.25], ["Ce", "4a", 0, 0, 0], ["Cu", "4c", 0, 0.5351, 0.25], ["S", "4c", 0, 0.939, 0.25], ["S", "8f", 0, 0.3671, 0.5702]], "relaxed_in": "r²SCAN+rVV10", "starting_structure": "a guess, made by putting other elements into another crystal's structure, with its cell estimated from like compounds, by learned potentials and a fit to DFT's volumes"}, "values": {"sites": {"Ra": {"Vzz_1e21_V_per_m2": -6.15, "asymmetry": 0.25}, "Ce": {"Vzz_1e21_V_per_m2": null}, "Cu": {"Vzz_1e21_V_per_m2": -1.93, "asymmetry": 0.07, "Vzz_axis": "along c", "isotope": "63Cu", "quadrupole_coupling_size_MHz": 10.3, "highest_NQR_line_MHz": 5.13}, "S1": {"Vzz_1e21_V_per_m2": 5.59, "asymmetry": 0.96, "isotope": "33S", "quadrupole_coupling_size_MHz": 9.39, "highest_NQR_line_MHz": 5.37}, "S2": {"Vzz_1e21_V_per_m2": 5.34, "asymmetry": 0.1, "isotope": "33S", "quadrupole_coupling_size_MHz": 8.95, "highest_NQR_line_MHz": 4.48}}}, "ground_state": {"method": "r²SCAN+rVV10", "program": "dft", "energy_above_hull_meV_per_atom": 0, "magnetic_order": "antiferromagnetic", "kind_of_order_is_decided_in_this_method": false}, "notes_on_the_results": {"notes": ["In 10²¹ V/m², Vzz comes out as +4.39 (asymmetry 0.58) at Ce. That isn't given as a value, since the f shell may be partly filled, and this calculation can't be relied on for which of its orbitals are filled.", "By Löwdin's projections, Cu's d orbitals hold 9.77 electrons, and dxy + dx²−y² − (dxz + dyz)/2 − dz² is +0.03, with z along the axis of Vzz. These counts move charge from anions to cations, so they compare only between sites with like neighbours, and to about 0.03 electron. A positive imbalance makes Vzz more positive, but uneven p orbitals, which aren't counted, often outweigh it.", "Where the asymmetry is near 1, Vzz's sign and axis say little.", "The remaining notes are on the crystal's structure and ground state.", "The magnetic order is undecided, since the lowest states are too close to rank with confidence.", "The gap depends on the order: in r²SCAN+rVV10 and on the same k-points, another state, with a net moment of 1.0 μB per formula unit, has a gap that is 0.08 eV narrower.", "The ground state's band edges weren't searched for again with spin–orbit coupling, so its gap with that may be too wide."]}, "run_times": {"this_property": ["r²SCAN+rVV10 single point with electric field gradients (24 atoms, 72 k-points, spin-polarised): 3.3 min on 16 vCPUs (Intel Xeon).", "r²SCAN+rVV10 single point (24 atoms, 72 k-points, spin-polarised): 4.3 min on 16 vCPUs (Intel Xeon).", "Together these used 2.0 vCPU-hours."]}}